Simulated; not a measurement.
{"formula": "MnCrF5", "space_group": "C2/c", "property": "infrared spectrum", "method": {"name": "r²SCAN+U (U = 1.7 eV on Mn and 1 eV on Cr), from the harmonic vibrations at Γ and the Born charges, with those charges from Berry phases, and with the electronic permittivity in HSE06", "program": "dft", "known_error": "In our tests of r²SCAN on 200 measured infrared and Raman lines of 41 crystals, half of the frequencies were within 1.6% and nine in ten within 7%, soft ones worst, but no intensity was compared with a measurement; none of those tests was on a magnet."}, "notes": ["In our tests HSE06's electronic permittivity was 5% below the measured one in MnO, and 7 to 25% below PBEsol+U's in four oxides.", "By symmetry, the optical modes are 8Ag + 10Bg, seen in Raman spectra alone; and 10Au + 11Bu, seen in infrared spectra alone.", "Only a few kinds of bond are examined in naming a mode's motion, so it may also stretch others.", "The lines are at their harmonic, transverse frequencies. Stability away from Γ wasn't calculated. Intensities are areas, averaged over directions and for a mole of the formula as it's written. A relative one has the largest as 100, and is null where symmetry forbids the line. Brackets give the direction of the field that is absorbed. Only the main shares of the kinetic energy are given.", "The remaining notes are on the crystal's structure and ground state.", "In our tests on five chlorides and bromides, the gap in r²SCAN with a U was up to 1.5 eV too narrow. We have tested no fluoride, whose gap may be several eV too narrow.", "r²SCAN+U can choose the wrong magnetic order, or give one to a crystal that really has none."], "caution": "The crystal's structure or ground state is in some doubt; see the notes after the results.", "structure": {"cell": {"a": 8.627, "b": 6.291, "c": 7.382, "beta": 115.37}, "sites": [["Mn", "4e", 0, 0.4632, 0.25], ["Cr", "4a", 0, 0, 0], ["F", "4e", 0, 0.0905, 0.25], ["F", "8f", 0.0193, 0.2989, 0.9673], ["F", "8f", 0.2406, 0.0339, 0.628]], "relaxed_in": "r²SCAN+U (U = 1.7 eV on Mn and 1 eV on Cr)", "starting_structure": "a measured one from the Crystallography Open Database"}, "values": {"infrared_active_lines": 21, "strongest_line_cm-1": 563, "its_intensity_km_per_mol": 741, "total_intensity_km_per_mol": 2328, "highest_polar_longitudinal_frequency_cm-1": 707, "lines": [{"frequency_cm-1": 42, "symmetry": "Bg", "relative_intensity": null, "raman_active": true, "kinetic_energy": "F 99%"}, {"frequency_cm-1": 56, "symmetry": "Bg", "relative_intensity": null, "raman_active": true, "kinetic_energy": "F 99%"}, {"frequency_cm-1": 85, "symmetry": "Ag", "relative_intensity": null, "raman_active": true, "kinetic_energy": "F 100%"}, {"frequency_cm-1": 102, "symmetry": "Bu (⊥ b)", "relative_intensity": 9, "raman_active": false, "kinetic_energy": "F 51%, Mn 34%, Cr 15%"}, {"frequency_cm-1": 129, "symmetry": "Bu (⊥ b)", "relative_intensity": 6, "raman_active": false, "kinetic_energy": "F 54%, Mn 32%"}, {"frequency_cm-1": 144, "symmetry": "Au (∥ b)", "relative_intensity": 0, "raman_active": false, "kinetic_energy": "F 92%"}, {"frequency_cm-1": 151, "symmetry": "Ag", "relative_intensity": null, "raman_active": true, "kinetic_energy": "Mn 84%, F 16%"}, {"frequency_cm-1": 155, "symmetry": "Ag", "relative_intensity": null, "raman_active": true, "kinetic_energy": "F 99%"}, {"frequency_cm-1": 158, "symmetry": "Bg", "relative_intensity": null, "raman_active": true, "kinetic_energy": "F 51%, Mn 49%"}, {"frequency_cm-1": 169, "symmetry": "Au (∥ b)", "relative_intensity": 25, "raman_active": false, "kinetic_energy": "F 54%, Mn 46%"}, {"frequency_cm-1": 179, "symmetry": "Ag", "relative_intensity": null, "raman_active": true, "kinetic_energy": "F 87%"}, {"frequency_cm-1": 181, "symmetry": "Au (∥ b)", "relative_intensity": 0, "raman_active": false, "kinetic_energy": "F 89%"}, {"frequency_cm-1": 181, "symmetry": "Bu (⊥ b)", "relative_intensity": 0, "raman_active": false, "kinetic_energy": "F 97%"}, {"frequency_cm-1": 212, "symmetry": "Bu (⊥ b)", "relative_intensity": 0, "raman_active": false, "kinetic_energy": "F 84%"}, {"frequency_cm-1": 220, "symmetry": "Au (∥ b)", "relative_intensity": 2, "raman_active": false, "kinetic_energy": "F 79%"}, {"frequency_cm-1": 232, "symmetry": "Bg", "relative_intensity": null, "raman_active": true, "kinetic_energy": "Mn 79%, F 21%"}, {"frequency_cm-1": 233, "symmetry": "Bg", "relative_intensity": null, "raman_active": true, "kinetic_energy": "F 79%, Mn 21%"}, {"frequency_cm-1": 235, "symmetry": "Ag", "relative_intensity": null, "raman_active": true, "kinetic_energy": "F 99%"}, {"frequency_cm-1": 237, "symmetry": "Bu (⊥ b)", "relative_intensity": 6, "raman_active": false, "kinetic_energy": "F 71%, Cr 27%"}, {"frequency_cm-1": 245, "symmetry": "Bu (⊥ b)", "relative_intensity": 15, "raman_active": false, "kinetic_energy": "F 65%, Mn 33%"}, {"frequency_cm-1": 252, "symmetry": "Au (∥ b)", "relative_intensity": 2, "raman_active": false, "kinetic_energy": "F 82%"}, {"frequency_cm-1": 257, "symmetry": "Bg", "relative_intensity": null, "raman_active": true, "kinetic_energy": "F 65%, Mn 35%"}, {"frequency_cm-1": 265, "symmetry": "Bg", "relative_intensity": null, "raman_active": true, "kinetic_energy": "F 92%"}, {"frequency_cm-1": 285, "symmetry": "Au (∥ b)", "relative_intensity": 1, "raman_active": false, "kinetic_energy": "F 58%, Cr 38%"}, {"frequency_cm-1": 308, "symmetry": "Bu (⊥ b)", "relative_intensity": 18, "raman_active": false, "kinetic_energy": "F 56%, Cr 43%"}, {"frequency_cm-1": 311, "symmetry": "Ag", "relative_intensity": null, "raman_active": true, "kinetic_energy": "F 100%"}, {"frequency_cm-1": 330, "symmetry": "Au (∥ b)", "relative_intensity": 0, "raman_active": false, "kinetic_energy": "F 48%, Cr 48%"}, {"frequency_cm-1": 360, "symmetry": "Bu (⊥ b)", "relative_intensity": 0, "raman_active": false, "kinetic_energy": "Cr 43%, Mn 34%, F 23%"}, {"frequency_cm-1": 454, "symmetry": "Au (∥ b)", "relative_intensity": 0, "raman_active": false, "kinetic_energy": "Cr 69%, F 30%", "motion": "stretches Cr–F"}, {"frequency_cm-1": 481, "symmetry": "Ag", "relative_intensity": null, "raman_active": true, "kinetic_energy": "F 100%", "motion": "stretches Cr–F"}, {"frequency_cm-1": 491, "symmetry": "Bg", "relative_intensity": null, "raman_active": true, "kinetic_energy": "F 100%", "motion": "stretches Cr–F"}, {"frequency_cm-1": 498, "symmetry": "Bu (⊥ b)", "relative_intensity": 15, "raman_active": false, "kinetic_energy": "F 57%, Cr 43%", "motion": "stretches Cr–F"}, {"frequency_cm-1": 509, "symmetry": "Au (∥ b)", "relative_intensity": 62, "raman_active": false, "kinetic_energy": "F 51%, Cr 49%", "motion": "stretches Cr–F"}, {"frequency_cm-1": 534, "symmetry": "Bg", "relative_intensity": null, "raman_active": true, "kinetic_energy": "F 96%", "motion": "stretches Cr–F"}, {"frequency_cm-1": 556, "symmetry": "Bu (⊥ b)", "relative_intensity": 43, "raman_active": false, "kinetic_energy": "F 79%, Cr 21%", "motion": "stretches Cr–F"}, {"frequency_cm-1": 563, "symmetry": "Bu (⊥ b)", "relative_intensity": 100, "raman_active": false, "kinetic_energy": "F 70%, Cr 29%", "motion": "stretches Cr–F"}, {"frequency_cm-1": 580, "symmetry": "Ag", "relative_intensity": null, "raman_active": true, "kinetic_energy": "F 100%", "motion": "stretches Cr–F"}, {"frequency_cm-1": 591, "symmetry": "Au (∥ b)", "relative_intensity": 7, "raman_active": false, "kinetic_energy": "F 70%, Cr 30%", "motion": "stretches Cr–F"}, {"frequency_cm-1": 625, "symmetry": "Bg", "relative_intensity": null, "raman_active": true, "kinetic_energy": "F 98%", "motion": "stretches Cr–F"}]}, "ground_state": {"method": "r²SCAN+U", "program": "dft", "energy_above_hull_meV_per_atom": 15, "magnetic_order": "ferromagnetic", "kind_of_order_is_decided_in_this_method": false}, "notes_on_the_results": {"notes": ["The Born charges, as means over directions and each element's atoms, are 2.51 for Mn, 3.27 for Cr and −1.16 for F. A line's dipole needn't follow from the mean Born charges, since their principal values run from −2.25 to −0.46 for F.", "The remaining notes are on the crystal's structure and ground state.", "The magnetic order is undecided, since the lowest states are too close to rank with confidence.", "The gap depends on the order: in r²SCAN+U and on the same k-points, another state, with opposed spins and no net moment, has a gap that is 0.49 eV wider."]}, "run_times": {"this_property": ["r²SCAN+U finite-difference Γ-point phonons with their ground state (14 atoms, 100 k-points, spin-polarised): 7.0 min on 16 vCPUs (AMD EPYC).", "r²SCAN+U single point with Berry-phase polarisation, 22 runs (14 atoms, 144 k-points, spin-polarised): 39 to 96 s each on 16 vCPUs (AMD EPYC), summing to 25 min.", "HSE06 single point (14 atoms, 30 k-points, spin-polarised): 21 s on 16 vCPUs (AMD EPYC).", "HSE06 DFPT permittivity and Born charges with their ground state (14 atoms, 30 k-points, spin-polarised): 9.6 min on 16 vCPUs (AMD EPYC).", "Together these used 11 vCPU-hours."]}}